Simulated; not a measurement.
{"formula": "ScVCo2Sb2", "space_group": "Pmn2_1", "property": "infrared spectrum", "method": {"name": "r²SCAN, from the harmonic vibrations at Γ and the Born charges", "program": "dft", "known_error": "In our tests of r²SCAN on 200 measured infrared and Raman lines of 41 crystals, half of the frequencies were within 1.6% and nine in ten within 7%, soft ones worst, but no intensity was compared with a measurement."}, "notes": ["By symmetry, the optical modes are 6A2, seen in Raman spectra alone; and 11A1 + 5B1 + 11B2, seen in both Raman and infrared spectra.", "Only a few kinds of bond are examined in naming a mode's motion, so it may also stretch others.", "The lines are at their harmonic, transverse frequencies. Stability away from Γ wasn't calculated. Intensities are areas, averaged over directions and for a mole of the formula as it's written. A relative one has the largest as 100, and is null where symmetry forbids the line. Brackets give the direction of the field that is absorbed. Only the main shares of the kinetic energy are given.", "The values leave out spin–orbit coupling."], "caution": "The crystal's structure or ground state is in some doubt; see the notes after the results.", "structure": {"cell": {"a": 4.186, "b": 8.305, "c": 5.901}, "sites": [["Sc", "2a", 0, 0.1247, 0], ["V", "2a", 0, 0.6245, 0.0271], ["Co", "2a", 0, 0.3886, 0.2783], ["Co", "2a", 0, 0.8507, 0.2396], ["Sb", "2a", 0, 0.1278, 0.4988], ["Sb", "2a", 0, 0.6227, 0.5309]], "relaxed_in": "r²SCAN", "starting_structure": "a calculated one from the Open Quantum Materials Database"}, "values": {"infrared_active_lines": 27, "strongest_line_cm-1": 275, "its_intensity_km_per_mol": 636, "total_intensity_km_per_mol": 3854, "highest_polar_longitudinal_frequency_cm-1": 336, "lines": [{"frequency_cm-1": 94, "symmetry": "B2 (∥ b)", "relative_intensity": 5, "raman_active": true, "kinetic_energy": "Sb 64%, Sc 20%"}, {"frequency_cm-1": 95, "symmetry": "A2", "relative_intensity": null, "raman_active": true, "kinetic_energy": "Sb 62%, Co 26%"}, {"frequency_cm-1": 109, "symmetry": "A1 (∥ c)", "relative_intensity": 0, "raman_active": true, "kinetic_energy": "Sb 73%"}, {"frequency_cm-1": 111, "symmetry": "A1 (∥ c)", "relative_intensity": 0, "raman_active": true, "kinetic_energy": "Sb 71%"}, {"frequency_cm-1": 124, "symmetry": "B2 (∥ b)", "relative_intensity": 0, "raman_active": true, "kinetic_energy": "Sb 73%, V 19%"}, {"frequency_cm-1": 124, "symmetry": "B1 (∥ a)", "relative_intensity": 3, "raman_active": true, "kinetic_energy": "Sb 68%, Co 30%"}, {"frequency_cm-1": 131, "symmetry": "A2", "relative_intensity": null, "raman_active": true, "kinetic_energy": "Sb 71%, Co 21%"}, {"frequency_cm-1": 157, "symmetry": "A1 (∥ c)", "relative_intensity": 8, "raman_active": true, "kinetic_energy": "Sb 75%, Co 25%"}, {"frequency_cm-1": 160, "symmetry": "B2 (∥ b)", "relative_intensity": 0, "raman_active": true, "kinetic_energy": "Sb 90%"}, {"frequency_cm-1": 186, "symmetry": "B2 (∥ b)", "relative_intensity": 38, "raman_active": true, "kinetic_energy": "Co 71%, Sb 23%", "motion": "stretches Co–Sb"}, {"frequency_cm-1": 187, "symmetry": "A1 (∥ c)", "relative_intensity": 3, "raman_active": true, "kinetic_energy": "Co 65%, Sb 18%, V 17%", "motion": "stretches Co–Sb"}, {"frequency_cm-1": 196, "symmetry": "B1 (∥ a)", "relative_intensity": 0, "raman_active": true, "kinetic_energy": "V 64%, Sb 19%"}, {"frequency_cm-1": 200, "symmetry": "A2", "relative_intensity": null, "raman_active": true, "kinetic_energy": "V 36%, Sc 34%, Co 18%"}, {"frequency_cm-1": 216, "symmetry": "A1 (∥ c)", "relative_intensity": 8, "raman_active": true, "kinetic_energy": "V 40%, Co 37%, Sb 16%"}, {"frequency_cm-1": 221, "symmetry": "A2", "relative_intensity": null, "raman_active": true, "kinetic_energy": "Co 69%, Sb 20%", "motion": "stretches Co–Sb"}, {"frequency_cm-1": 222, "symmetry": "A1 (∥ c)", "relative_intensity": 16, "raman_active": true, "kinetic_energy": "Co 49%, Sb 23%, V 18%", "motion": "stretches Co–Sb"}, {"frequency_cm-1": 231, "symmetry": "B2 (∥ b)", "relative_intensity": 9, "raman_active": true, "kinetic_energy": "V 55%, Co 20%, Sb 20%"}, {"frequency_cm-1": 231, "symmetry": "B1 (∥ a)", "relative_intensity": 32, "raman_active": true, "kinetic_energy": "Co 43%, Sb 26%, V 17%", "motion": "stretches Co–Sb"}, {"frequency_cm-1": 244, "symmetry": "B2 (∥ b)", "relative_intensity": 15, "raman_active": true, "kinetic_energy": "Co 43%, Sc 36%, Sb 20%", "motion": "stretches Co–Sb"}, {"frequency_cm-1": 244, "symmetry": "B1 (∥ a)", "relative_intensity": 69, "raman_active": true, "kinetic_energy": "Co 41%, Sb 30%, Sc 24%", "motion": "stretches Co–Sb"}, {"frequency_cm-1": 250, "symmetry": "A2", "relative_intensity": null, "raman_active": true, "kinetic_energy": "V 41%, Co 31%, Sb 17%"}, {"frequency_cm-1": 251, "symmetry": "A1 (∥ c)", "relative_intensity": 26, "raman_active": true, "kinetic_energy": "Co 51%, Sc 20%", "motion": "stretches Co–Sb"}, {"frequency_cm-1": 256, "symmetry": "B2 (∥ b)", "relative_intensity": 11, "raman_active": true, "kinetic_energy": "Co 44%, Sc 37%, V 15%"}, {"frequency_cm-1": 261, "symmetry": "B2 (∥ b)", "relative_intensity": 68, "raman_active": true, "kinetic_energy": "Co 46%, V 31%, Sc 15%"}, {"frequency_cm-1": 261, "symmetry": "A1 (∥ c)", "relative_intensity": 67, "raman_active": true, "kinetic_energy": "Sc 44%, Co 28%, Sb 18%"}, {"frequency_cm-1": 271, "symmetry": "B2 (∥ b)", "relative_intensity": 2, "raman_active": true, "kinetic_energy": "Co 57%, V 30%", "motion": "stretches Co–Sb"}, {"frequency_cm-1": 271, "symmetry": "A1 (∥ c)", "relative_intensity": 32, "raman_active": true, "kinetic_energy": "Sc 71%"}, {"frequency_cm-1": 275, "symmetry": "B1 (∥ a)", "relative_intensity": 100, "raman_active": true, "kinetic_energy": "Co 52%, Sc 42%", "motion": "stretches Co–Sb"}, {"frequency_cm-1": 277, "symmetry": "A2", "relative_intensity": null, "raman_active": true, "kinetic_energy": "Sc 48%, Co 35%, Sb 17%", "motion": "stretches Co–Sb"}, {"frequency_cm-1": 280, "symmetry": "A1 (∥ c)", "relative_intensity": 42, "raman_active": true, "kinetic_energy": "Co 45%, V 34%, Sb 16%", "motion": "stretches Co–Sb"}, {"frequency_cm-1": 287, "symmetry": "B2 (∥ b)", "relative_intensity": 4, "raman_active": true, "kinetic_energy": "Sc 60%, Sb 28%"}, {"frequency_cm-1": 307, "symmetry": "A1 (∥ c)", "relative_intensity": 4, "raman_active": true, "kinetic_energy": "Co 48%, V 34%", "motion": "stretches Co–Sb"}, {"frequency_cm-1": 316, "symmetry": "B2 (∥ b)", "relative_intensity": 42, "raman_active": true, "kinetic_energy": "Co 58%, V 26%", "motion": "stretches Co–Sb"}]}, "ground_state": {"method": "r²SCAN", "program": "dft", "energy_above_hull_meV_per_atom": 0, "magnetic_order": "none"}, "notes_on_the_results": {"notes": ["The Born charges, as means over directions and each element's atoms, are 2.71 for Sc, 3.16 for V, −5.05 for Co and 2.12 for Sb. A line's dipole needn't follow from the mean Born charges, since their principal values run from 1.55 to 2.82 for Sb.", "The remaining notes are on the crystal's structure and ground state.", "Without spin–orbit coupling, a narrow gap in r²SCAN of a compound of Sb, Te, Hg or Tl can be too wide as well as too narrow."]}, "run_times": {"this_property": ["r²SCAN DFPT Γ-point phonons, permittivity and Born charges with their ground state (12 atoms, 108 k-points, further k-points of its own for the field's response): 77 s on 16 vCPUs (AMD EPYC)."]}}